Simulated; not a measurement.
{"formula": "LaCo2C2", "space_group": "I4/mmm", "property": "optical response and colour of a metal", "method": {"name": "r²SCAN", "program": "dft", "known_error": "In our tests on 21 metals, its reflectance near 633 nm missed the measured one by 4 percentage points in the median, but by 19 to 28 in copper, TiN and AuAl₂, and in an earlier test by 38 in VN."}, "notes": ["The spectrum is that of independent particles, without local fields or spin–orbit coupling. The free electrons' damping isn't calculated, but taken as 0.1 eV. The transitions between bands are smeared by 0.1 eV, and their lifetimes, which would smooth peaks and dips, are left out.", "A reflectance is a flat surface's at normal incidence, and the colour is that of its mirror reflection in daylight. They and ε are means over polarisations. The film is free-standing and has that mean ε, and the sunlight is AM1.5G. The sphere is far smaller than the wavelength, and a value for a range is a mean over photon energy.", "r²SCAN misplaces the f levels of La, so the transitions from or to them are unreliable.", "The lowest plasmon is taken as the first energy at which ε₁ rises through zero with an ε₂ under 2, or under 5 if that zero is sharp. The strongest peak of energy loss can lie far higher. Over 8 eV ε₁ often grazes zero, so the plasmon can be many eV wide, and another zero could have counted. Its energy hasn't been tested against measurement.", "The remaining notes are on the crystal's structure and ground state.", "r²SCAN puts the magnetic metals Cr, Fe and Co too low in energy beside many of their compounds, so one that has been made can seem unstable, most of all where that element is among its competing phases."], "structure": {"cell": {"a": 3.35, "c": 10.776}, "sites": [["La", "2a", 0, 0, 0], ["Co", "4d", 0, 0.5, 0.25], ["C", "4e", 0, 0, 0.3404]], "relaxed_in": "r²SCAN", "starting_structure": "a calculated one from the Alexandria database"}, "values": {"unscreened_plasma_energy_of_free_electrons_eV": 4.37, "least_unscreened_plasma_energy_over_polarisations_eV": 3.6, "polarisation_of_plasmon_and_onset": "across c", "lowest_plasmon_eV": 11.72, "interband_onset_eV": null, "reflectance_percent": {"450 nm": 48, "550 nm": 53, "633 nm": 54, "650 nm": 55}, "permittivity_at_633_nm": {"ε1": 2.5, "ε2": 19}, "interband_ε2": {"0.5 eV": 26, "0.75 eV": 29, "1 eV": 26, "1.25 eV": 19, "1.5 eV": 19, "2 eV": 18, "3 eV": 11, "5 eV": 9.8}, "colour_CIELAB": {"L*": 78, "a*": 0, "b*": 5, "C*": 5}, "sunlight_absorbed_by_an_opaque_piece_percent": 45, "daylight_through_a_10_nm_film_percent": 25, "width_of_hyperbolic_range_eV": 0.0, "absorption_of_a_small_sphere_in_water_um2_per_um3": {"400 to 700 nm": 18, "700 to 1350 nm": 6.1}, "mean_interband_ε2_from_800_to_2500_nm": 24}, "ground_state": {"method": "r²SCAN", "program": "dft", "energy_above_hull_meV_per_atom": 111, "magnetic_order": "none"}, "notes_on_the_results": {"notes": ["The free electrons' plasma energy is 4.37 eV (4.7 across c and 3.6 along c). The plasmon is given for light polarised across c, where the crystal conducts best. That polarisation's ε₁ first rises through zero at 1.25 eV, but with an ε₂ of 21 that is too damped to count as a plasmon. The lowest zero that is sharp, or has little loss, is the plasmon at 11.72 eV.", "Up to 8 eV, the mean ε₂ of the transitions between bands has a local peak of 11 at 4.8 eV. For light polarised across c, the ε₂ of the transitions between bands is already over 1 at 0.3 eV, the lowest energy that is looked at, so no onset is given. A clear window, in which it stays under 1 just above the plasmon, is looked for only where the plasmon lies under 5 eV.", "At 633 nm, by axis, ε is 7.1 + 22i across c and −6.6 + 11i along c. Depending on the polarisation, it reflects 52% across c and 59% along c, a contrast of 8 points by the unrounded values.", "Between 0.5 and 5 eV, a small sphere of it in water absorbs with its most prominent peak at 3.77 eV, where its cross-section for each volume is 38 μm² per μm³ and ε is −1.6 + 7.7i for the polarisation that absorbs most. The sphere's plasmon needs ε₁ near −3.5 and a small ε₂.", "From 4.77 eV to 6.35 eV, ε₁ is negative for one polarisation and positive for another, and that is the widest of several such stretches. But to count as hyperbolic it has to be larger in size than ε₂ in both, and no such range is 0.05 eV wide. Within that stretch it comes nearest at 5.51 eV, where ε is −3.3 + 6.3i across c and 5.6 + 10i along c."]}, "run_times": {"this_property": ["r²SCAN single point with independent-particle optics (5 atoms, 972 k-points, 486-point k-mesh for the optics, 71 bands, k·p interpolation between the k-points): 40 s on 4 vCPUs (AMD EPYC)."]}}